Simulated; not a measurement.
{"material": "amorphous Si₉₂Al₈ oxide", "nominal_atomic_percent": {"Al": 2.7, "O": 66.22, "Si": 31.08}, "how_its_cells_were_made": "The learned potential PET-MAD-S 1.6 cooled 6 melts of about 100 atoms (starting temperature 4400 to 4500 K) at 96 to 99 K/ps, with its pressure corrected to DFT's, to 45% of their starting temperature, and then to 300 K in a few ps. VASP, in r²SCAN+rVV10 without spin, then relaxed each glass's atoms and volume at 0 K. Springs kept the hot anions from pairing. So fast a quench leaves more disorder than a real glass has, and the composition may really crystallise or unmix.", "cell": "Number 4 of 6. One cell's values scatter about the glass's.", "atoms_in_the_cell": {"Al": 2, "O": 65, "Si": 31}, "structure": {"method": "A learned potential's quench, last relaxed in r²SCAN+rVV10 by our DFT code.", "cubic_cell_side_angstrom": 11.278, "positions_angstrom": {"Al": [[8.61, 8.47, 3.58], [8.13, 1.28, 6.98]], "O": [[10.7, 7.47, 0.72], [8.16, 1.49, 8.7], [0.8, 0.08, 0.24], [3.49, 10.64, 0.78], [10.09, 0.31, 4.42], [5.33, 9.07, 11.04], [6.0, 10.37, 1.9], [5.2, 10.98, 4.18], [9.89, 0.1, 1.88], [4.85, 7.28, 9.14], [1.05, 2.11, 4.39], [0.41, 3.86, 8.13], [5.75, 0.41, 11.02], [0.82, 7.98, 4.37], [2.47, 5.92, 9.18], [8.48, 7.77, 10.64], [0.17, 10.9, 8.96], [0.97, 1.54, 7.26], [9.22, 4.87, 6.93], [8.34, 7.08, 7.9], [10.64, 7.07, 6.42], [10.55, 4.13, 4.83], [2.86, 4.79, 4.92], [2.77, 8.13, 7.81], [7.79, 3.95, 5.04], [10.09, 2.43, 2.96], [3.92, 5.89, 7.06], [2.85, 3.43, 7.07], [10.04, 9.89, 11.08], [1.73, 0.37, 2.53], [9.52, 3.61, 9.75], [5.87, 2.94, 3.76], [0.08, 10.48, 6.4], [1.46, 8.66, 1.83], [8.68, 10.93, 6.6], [1.95, 6.63, 0.34], [3.06, 4.29, 11.12], [8.69, 8.76, 1.87], [3.23, 9.06, 3.72], [0.54, 4.67, 10.6], [9.76, 1.27, 10.81], [2.52, 6.56, 3.04], [9.83, 8.89, 8.77], [5.34, 2.46, 1.37], [7.39, 2.52, 10.96], [9.79, 9.13, 4.93], [6.99, 8.98, 8.96], [4.58, 9.86, 8.67], [9.54, 7.01, 3.93], [1.12, 4.24, 2.97], [7.74, 0.64, 3.25], [7.25, 9.39, 4.03], [5.22, 3.99, 6.0], [10.46, 6.0, 8.87], [2.39, 10.72, 7.68], [2.75, 1.82, 0.52], [4.17, 9.54, 6.1], [2.71, 0.08, 4.92], [0.92, 8.72, 10.34], [6.7, 1.8, 6.13], [3.53, 1.99, 3.34], [4.77, 2.61, 10.15], [3.85, 4.37, 2.55], [2.24, 2.43, 9.37], [9.4, 2.3, 6.34]], "Si": [[10.82, 4.48, 9.34], [9.38, 8.38, 0.54], [8.37, 8.19, 9.05], [9.69, 6.27, 7.47], [3.52, 6.78, 8.32], [0.9, 11.25, 7.54], [5.88, 2.02, 11.19], [0.05, 3.23, 3.75], [3.22, 2.77, 10.58], [8.69, 2.23, 9.99], [5.11, 10.46, 0.57], [6.41, 3.12, 5.28], [1.99, 5.37, 10.62], [10.99, 9.55, 9.66], [4.66, 2.96, 2.74], [1.64, 2.84, 7.92], [2.23, 0.37, 1.0], [2.56, 4.97, 3.35], [9.92, 10.61, 5.68], [3.74, 4.51, 6.25], [5.46, 8.76, 9.47], [2.24, 1.18, 3.83], [0.97, 7.88, 0.5], [2.03, 8.07, 3.27], [10.47, 0.18, 0.42], [9.24, 3.76, 5.76], [3.86, 10.23, 4.69], [3.47, 9.57, 7.55], [6.59, 10.69, 3.37], [9.36, 0.96, 3.15], [10.62, 7.66, 4.92]]}}, "density": {"method": "The volume that VASP's r²SCAN+rVV10 gave after the learned potential's quench.", "known_error": "It was 4% from the measured density (root mean square) in 45 oxide glasses and dense films.", "g_per_cm3": 2.27}, "thermal_conductivity": {"method": "Calculated by the harmonic theory of Allen and Feldman, in r²SCAN+rVV10 without spin, by our plane-wave PAW DFT code. That relaxed the cell's atoms again at its volume, to 0.003 eV/Å, and found its force constants by perturbation theory, at 500 eV and Γ. They were interpolated to 4×4×4 wavevectors, with the long-ranged forces of the Born charges. A mode's diffusivity sums its couplings to the others by the heat flux, and we gave that sum's delta function a Gaussian's standard deviation of 1.5 meV, which is four spacings of the lower half of the modes. The modes have Bose–Einstein statistics, and the structure is frozen at every temperature. Anharmonicity, the long free paths of sound waves, any electrons' heat and a film's interfaces are left out.", "known_error": "It usually reads low, and it failed its check on films. For about 55 bulk oxide glasses at room temperature, it gave a median 0.8 of the measured value, and 0.65 to 1.1 for eight in ten. About a quarter of those were measured as diffusivities, which we multiplied by our own heat capacities. For 19 oxide and nitride films the median was 0.8 too, but that range was 0.5 to 1.6, and it predicted the changes between one laboratory's films no better than assuming none. In–Zn and In–Ga–Zn oxides read 0.45 to 0.75, and no oxide of Hf or Zr could be checked. Other temperatures are nearly unchecked, and the cold values can be much lower still, as Si₃N₄'s was at 100 K.", "at_300_k_w_per_m_k": 1.05, "along_x_y_and_z_at_300_k_w_per_m_k": [1.18, 0.937, 1.02], "by_temperature_w_per_m_k": {"100 K": 0.527, "150 K": 0.731, "200 K": 0.871, "250 K": 0.972, "300 K": 1.05, "400 K": 1.15, "500 K": 1.22, "600 K": 1.26}}, "dielectric_response": {"method": "Perturbation theory in r²SCAN+rVV10 by our DFT code, on a shifted 2×2×2 mesh, with the ions' part from the harmonic modes at Γ. One soft mode can dominate that part in a cell.", "known_error": "These weren't themselves checked against measurements. In 356 oxide cells both constants were a median 2% above those of a method in VASP, whose static constant erred by about 25% against measured oxides. That one was 1.6 to 1.8 times too high for five of nine films with much La or Zr, and only 0.4 to 0.6 of the four highest measured constants, those of Nb₂O₅, SrTa₂O₆, LaLuO₃ and a bismuth borate.", "electronic_dielectric_constant": 2.18, "static_dielectric_constant": 3.97, "mean_born_charges_e": {"Al": 2.55, "O": -1.62, "Si": 3.23}}, "run_times": ["r²SCAN+rVV10 relaxation, perturbation theory with a field and Allen–Feldman sums in our DFT code (98 atoms): 462 s on 16 vCPUs (AMD EPYC)."]}